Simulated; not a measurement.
{"formula": "Cs2NpO2F4", "space_group": "C2/m", "property": "relaxed structure and formation energy", "method": {"name": "r²SCAN+U (U = 1 eV on Np)", "program": "dft", "known_error": "On 18 oxides and halides of Np and Pu in our tests, each left out of the fit of its elements' energies, it missed measured formation enthalpies by 0.04 eV per atom on average, but, partly against estimated enthalpies, it put some halides 0.05 to 0.27 too low."}, "notes": ["A learned potential took the relaxation's first steps, and DFT finished it. No distortion of lower symmetry was looked for, except any that an order of spins or orbitals brings, so the crystal may be unstable against one.", "The values with spin–orbit coupling rest on a further run, with no atom moved and the spins started along c. All the others leave it out.", "The hull is built from a list of measured and predicted phases of these elements, in the same method. Most of those were relaxed by a learned potential and then loosely by DFT, which in a few left the potential's cell as it was.", "The energies of the metals with a U, and of O₂, F₂ and Cl₂, each have a shift that is fitted to measured formation enthalpies.", "In our tests on halides, partly against estimated enthalpies, the method favoured trivalent Np too much, by up to 0.25 eV per atom, which bears on the energy above the hull.", "The formation energy is relative to bcc Cs, Np's fitted energy, O₂'s fitted energy and F₂'s fitted energy.", "Our list of phases has no other structure of this formula, so none was compared.", "The moments on neptunium are the spins alone, without the orbital moment, which opposes the spin and is usually as large or larger. The real moments on neptunium, and their order, may be quite different, or they may vanish.", "Neptunium has no stable isotope, so this crystal is radioactive.", "The formation energy isn't corrected for spin–orbit coupling.", "In our tests on NpO₂ and PuO₂, the gap in r²SCAN+U was 0.9 to 1.4 eV too narrow (against the measured gaps in McCleskey et al., J. Appl. Phys. 113, 013515, 2013).", "With spin–orbit coupling a gap in r²SCAN+U is usually too narrow, so it needn't be nearer the real one than the gap without.", "r²SCAN+U can choose the wrong magnetic order, or give one to a crystal that really has none."], "caution": "Some of these results are doubtful; see the notes after them.", "structure": {"cell": {"a": 11.011, "b": 6.65, "c": 4.992, "beta": 91.56}, "sites": [["Cs", "4i", 0.337, 0, 0.6979], ["Np", "2a", 0, 0, 0], ["O", "4i", 0.1299, 0, 0.223], ["F", "8j", 0.0866, 0.2422, 0.7779]], "relaxed_in": "r²SCAN+U (U = 1 eV on Np)", "before_relaxation": {"source": "a calculated one from the Alexandria database", "space_group": "C2/m", "cell": {"a": 11.23, "b": 6.708, "c": 5.151, "beta": 91.51}, "sites": [["Cs", "4i", 0.3357, 0, 0.6929], ["Np", "2a", 0, 0, 0], ["O", "4i", 0.1318, 0, 0.2157], ["F", "8j", 0.0836, 0.2394, 0.7796]]}}, "values": {"formation_energy_eV_per_atom": -3.201, "energy_above_hull_meV_per_atom": 0, "band_gap_eV": 2.54, "gap_is_direct": true, "least_direct_gap_eV": 2.54, "density_g_per_cm3": 5.55, "volume_Å3_per_atom": 20.3, "magnetic_order": "ferromagnetic", "kind_of_order_is_decided_in_this_method": false, "net_moment_μB_per_formula_unit": 1.0, "band_gap_with_spin_orbit_eV": 2.13, "dimensions_of_bonding": 3, "is_polar": false, "nearest_neighbours_Å": {"Np–O": 1.79, "Np–F": 2.19, "Cs–F": 3.07}, "neighbours": {"Cs": "8 F at 3.07 to 3.25 Å and 4 O (1 at 3.24, 2 at 3.37 and 1 at 3.52 Å) [CsF₈O₄ anticuboctahedron]", "Np": "2 O at 1.79 Å (180° apart) and 4 F at 2.19 Å [NpO₂F₄ octahedron, uneven bonds, angles 85 to 95°]", "O": "1 Np at 1.79 Å and 4 Cs (1 at 3.24, 2 at 3.37 and 1 at 3.52 Å)", "F": "1 Np at 2.19 Å and 4 Cs at 3.07 to 3.25 Å"}, "lowest_mixture_of_other_formulas": [{"formula": "Cs3NpO2F5", "space_group": "I4_1/amd", "share_of_atoms": 0.733, "formation_energy_eV_per_atom": -3.156, "structure_is_by_analogy": true}, {"formula": "CsNp2O4F5", "space_group": "Cmcm", "share_of_atoms": 0.267, "formation_energy_eV_per_atom": -3.214, "structure_is_by_analogy": true}], "energy_above_that_mixture_meV_per_atom": -30}, "notes_on_the_results": {"notes": ["The lowest orders that were compared lie within 1 meV per magnetic atom of each other, so in this method the crystal would order only below about 10 K, if at all, unless other pairs of spins couple more strongly.", "The relaxed crystal is itself among the listed phases, one from Alexandria.", "The magnetic order is undecided, since the lowest states are too close to rank with confidence.", "Occupations of the f shells' natural orbitals, out of 1 for each spin, with U = 1 eV on Np: Np, majority 1.00, 0.62, 0.27, 0.26, 0.12, 0.11, 0.05 and minority 0.57, 0.24 × 2, 0.10, 0.09, 0.05, 0.00. These 5f orbitals are found without spin–orbit coupling, which would mix them, so the real states are combinations of them.", "The electrons with a U may settle in several states, and this is the lowest that a search found in this cell.", "The band gap is direct, at the zone-boundary point k = (0.5, 0.5, 0). Both edges of the gap belong to the majority spin. Here k is in the reciprocal axes of the conventional cell."]}, "run_times": {"relaxation_and_ground_state": ["The learned potential PET-OMat, first guess at the structure, which DFT may not use (9 atoms): 12 s on 4 vCPUs (AMD EPYC).", "r²SCAN+U single point, 12 runs: from 11 s (9 atoms, 32 k-points, light settings) to 49 s (18 atoms, 24 k-points, spin-polarised, light settings) on 4 vCPUs (Intel Xeon), summing to 5.5 min.", "r²SCAN+U single point, 6 runs (spin-polarised): from 16 s (18 atoms, 24 k-points, light settings) to 36 s (9 atoms, 243 k-points) on 16 vCPUs, summing to 2.5 min.", "r²SCAN+U search for the lowest filling of the orbitals, 2 runs (9 atoms, 18 k-points, spin-polarised, light settings): 10 to 13 s each on 4 vCPUs (Intel Xeon).", "r²SCAN+U relaxation (9 atoms, 48 k-points, spin-polarised, 8 steps): 40 s on 16 vCPUs (AMD EPYC).", "r²SCAN+U single point with band energies, 2 runs (9 atoms, 240 k-points, spin-polarised): 24 s (bands at 103 k-points) and 33 s (bands at 32 k-points) on 16 vCPUs.", "r²SCAN+U single point with band energies (9 atoms, 32 k-points, bands at 18 k-points, spin-polarised): 32 s on 4 vCPUs (Intel Xeon).", "r²SCAN+U+SOC single point with band energies, 2 runs (9 atoms, 32 k-points): 44 s (bands at 18 k-points) and 2.5 min (with a search for the band edges over many further k-points) on 16 vCPUs (Intel Xeon).", "Together these used 2.4 vCPU-hours."]}}